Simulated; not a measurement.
{"fragment": "Pt(cyclo[CH2CH2CHCHCH2CHCHCH])(CH3)2", "formula": "PtC10H17", "face": "Pt(111)", "about": "Part of a network of reactions for the thermal atomic layer deposition of Pt on itself. The slab was cut from the crystal at rev-vdW-DF2's lattice (a = 3.954 Å), and is 6.8 Å thick, with its lowest 50% of atoms held. In rev-vdW-DF2's tests of this slab with Cl, CO and an adatom, a finer k-mesh than the energies' moved an energy of adsorption by up to 0.02 eV (1.5%), a wider cell (where the site was the same) by 0.03 eV (1.7%), and more held layers by 0.04 eV (2.7%), where the percentages are of those energies' mean size.", "method": "Plane-wave PAW DFT. rev-vdW-DF2 made the structures and vibrations, from starts that learned potentials proposed, and r²SCAN+rVV10, optB88-vdW and RPBE are single points on those structures. optB88-vdW is close kin to rev-vdW-DF2, so their agreement shows little, and RPBE has no dispersion, so it binds large fragments too weakly. A star marks what is adsorbed. Each fragment is alone in its cell on a clean face, where a film that grows is crowded and rough. Energies are electronic, with no zero-point energy unless they say so. The slab is Pt100, with its lowest 50 atoms held, in a cell of 1.69 nm² by 25 Å, with a dipole correction. Its k-mesh is 2×2 shifted for structures and 2×2 shifted for energies, which are extrapolated from a Gaussian smearing of 0.2 eV. Each energy had a search for lower electronic states. rev-vdW-DF2's also tested for a magnet, and the other methods have spin only where it found one. Free molecules and solids were relaxed in rev-vdW-DF2 too, in cells and meshes of their own, and each method has one cutoff for them and the slab. Atoms count as bonded within 1.22 times the sum of their covalent radii plus 0.1 Å, and hollows of different stacking aren't told apart. Wavenumbers are with the slab held still, so by the reduced mass the stretch of a bond to one of its atoms is too low, by up to about half where that atom is much the lighter.", "search": "The learned potential PET-MAD relaxed 112 starts, which were made by docking it at random sites. It then tried 96 changes to the lowest. Another learned potential relaxed 144 more starts. DFT relaxed 4 of the proposed structures.", "known_errors": ["Against 9 binding energies of H, O and small molecules on Ru, Rh and Ir, derived from measurements, the mean absolute error was 0.33 eV (29% of the mean size) in rev-vdW-DF2, 0.49 (43%) in r²SCAN+rVV10, 0.33 (29%) in optB88-vdW and 0.29 (25%) in RPBE. In rev-vdW-DF2, all of them were too strong. RPBE's error is mostly that of NH₃ and two alkanes, which it binds too weakly or not at all. In rev-vdW-DF2, 7 differences between them of over 0.2 eV (0.61 on average) were 25% off, and 100% had the right sign. So rev-vdW-DF2 missed our pass mark (0.2 eV and 25%, with differences under 50% off and 85% right in sign). Trends between faces are barely tested. No measured case had a halogen, a precursor or a large ligand, or was on Mo or a compound.", "In all 26 whole reactions that were checked against tabulated enthalpies (of metal halides, carbonyls and RuO₄), all four methods put the way from the gaseous precursor to the film too far uphill, by a mean 1.6 to 1.9 eV a molecule (47% to 57% of the mean size). Their spread doesn't show this error, and how it's shared among the steps is unknown.", "A random 75 early fragments were searched again, about three times as hard and from another seed. In rev-vdW-DF2 that found a state over 0.1 eV lower (3% of a mean formation energy) in 6 of them, by at most 0.8 eV. The larger ones among them had had about 50 to 65 starts on PET-MAD, where later ones have 112."], "first_starts_that_became_something_else_on_PET-MAD": {"Pt(cyclo[CH2CH2CHCHCH2CHCHCH])(CH3)* + CH3*": 15, "Pt(cyclo[CH(CH3)CHCH2CH2CHCHCH2CH])(CH3)*": 4, "Pt([CH]1[CH2][CH][CH]2[CH2][CH2][CH][CH]12)(CH3)* + CH3*": 2, "Pt(CH3CHCHCH2CHCHCH2CH2CH)(CH3)*": 2, "others": 11}, "formation_energy_eV": {"reaction": "Pt(solid) + 10 CH4(g) → Pt(cyclo[CH2CH2CHCHCH2CHCHCH])(CH3)2* + 11.5 H2(g)", "rev-vdW-DF2": 7.81, "r²SCAN+rVV10": 8.31, "optB88-vdW": 7.73, "RPBE": 11.64, "range": "3.91 eV, 44% of their mean size (0.58 eV without RPBE)", "signs": "agree"}, "in_rev-vdW-DF2": {"bonded": "Pt to 3 Pt; C to 1 Pt (×4)", "bonds_to_the_slab_Å": {"Pt1–Pt(s)": [2.64, 2.73, 2.81], "C10–Pt(s)": [2.17], "C17–Pt(s)": [2.11], "C19–Pt(s)": [2.14], "C27–Pt(s)": [2.1]}, "own_bonds_Å": {"Pt1–C2": 2.07, "Pt1–C6": 2.06, "Pt1–C12": 2.08, "C10–C12": 1.5, "C12–C14": 1.53, "C14–C17": 1.53, "C17–C19": 1.5, "C19–C21": 1.52, "C21–C24": 1.54, "C10–C27": 1.51, "C24–C27": 1.53}, "bader_charge_e": 0.37, "bader_charges_e": {"Pt1": 0.32, "C2": -0.08, "C6": -0.09, "C10": -0.04, "C12": -0.02, "C14": 0.04, "C17": -0.05, "C19": -0.04, "C21": 0.04, "C24": 0.04, "C27": -0.04}, "work_function_eV": {"clean": 5.94, "with_it": 4.83}, "d_band_centre_of_the_bonded_atoms_when_clean_eV": -2.17, "largest_move_of_a_slab_atom_Å": 0.26, "wavenumbers_cm-1": "54 64 81 96 101 115 130 140 157 169 179 191 221 232 265 298 359 387 413 466 516 524 536 560 589 662 675 744 772 774 789 794 800 809 811 876 907 950 975 979 1004 1011 1048 1051 1126 1140 1158 1178 1202 1208 1211 1224 1249 1267 1287 1306 1321 1333 1341 1345 1387 1392 1398 1398 1405 1407 1429 2867 2873 2888 2891 2905 2915 2917 2922 2922 2939 2955 2970 2979 3014 3018 3020 3031", "poses_and_their_eV_above_it_on_the_structures_mesh": [["Pt to 3 Pt; C to 1 Pt (×4)", 0.0], ["Pt to 3 Pt; C to 1 Pt (×4)", 0.05], ["Pt to 3 Pt; C to 1 Pt (×3)", 0.06]], "structure_Å": "Pt1 0.00 0.00 2.21; C2 -0.89 -1.37 3.49; H3 -0.36 -2.32 3.36; H4 -1.94 -1.47 3.15; H5 -0.84 -1.04 4.53; C6 1.52 0.02 3.59; H7 2.26 0.74 3.22; H8 1.97 -0.99 3.62; H9 1.16 0.30 4.59; C10 -2.35 1.46 2.26; H11 -2.91 0.54 2.51; C12 -1.11 1.53 3.09; H13 -1.32 1.15 4.11; C14 -0.33 2.84 3.24; H15 0.72 2.58 3.47; H16 -0.70 3.32 4.17; C17 -0.28 3.94 2.17; H18 0.74 4.38 2.21; C19 -1.26 5.08 2.21; H20 -0.72 6.03 2.42; C21 -2.50 5.03 3.07; H22 -2.20 5.37 4.08; H23 -3.20 5.81 2.71; C24 -3.29 3.71 3.24; H25 -4.34 3.99 3.41; H26 -2.96 3.22 4.17; C27 -3.31 2.62 2.17; H28 -4.32 2.18 2.18; Pt(s) -0.33 -1.59 0.02; Pt(s) -1.80 0.90 0.24; Pt(s) 1.12 0.89 -0.01; Pt(s) -0.29 3.28 0.17; Pt(s) -1.71 5.63 0.19; Pt(s) -3.20 3.26 0.17"}, "notes_on_the_results": {"doubts": ["It has a ring that lies on the slab, and holds its Pt by only one carbon, so it's well on the way to splitting."]}, "run_times": ["a search for a fragment's poses with the learned potential PET-MAD (128 atoms): 2,743 s on 16 vCPUs (Intel Xeon).", "relaxations with a learned potential, and not DFT (128 atoms): 31 s on one shared H100.", "rev-vdW-DF2 relaxation of a slab, 5 runs (100 to 128 atoms): 124 to 750 s each on 16 vCPUs (AMD EPYC, Intel Xeon).", "rev-vdW-DF2 single point on a slab, with a search for lower electronic states, 4 runs (100 to 128 atoms): 39 to 819 s each on 16 vCPUs (AMD EPYC, Intel Xeon).", "r²SCAN+rVV10 single point on a slab, with a search for lower electronic states, 2 runs (100 to 128 atoms): 258 to 933 s each on 16 vCPUs (AMD EPYC, Intel Xeon).", "optB88-vdW single point on a slab, with a search for lower electronic states, 2 runs (100 to 128 atoms): 83 to 98 s each on 16 vCPUs (AMD EPYC).", "RPBE single point on a slab, with a search for lower electronic states, 2 runs (100 to 128 atoms): 76 to 174 s each on 16 vCPUs (AMD EPYC, Intel Xeon).", "rev-vdW-DF2 force constants of an adsorbate by finite differences in the DFT code, 5 runs (128 atoms): 974 to 5,043 s each on 16 vCPUs (AMD EPYC, Intel Xeon)."]}